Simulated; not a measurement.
{"formula": "C18H12O14Y2", "space_group": "P-1", "property": "effective masses", "method": {"name": "r²SCAN+rVV10 without spin–orbit coupling or phonons, as the bare bands' conductivity masses, averaged over each edge's carriers at 300 K", "program": "The DFT code and BoltzTraP2 26.3.1"}, "notes": ["A carrier's mass is the harmonic mean over directions.", "The distance to the next band is the least at one k-point, among the states within 0.1 eV of the edge.", "A density-of-states mass gives the effective density of states at 300 K, and can lie under the conductivity mass where a band isn't parabolic.", "Values are capped at 50 mₑ. A heavier mass is only rough, and the interpolation's noise can make it far too light.", "Coordinates of k are in the reciprocal axes of the conventional cell.", "The remaining notes are on the crystal's structure and ground state.", "The gap in r²SCAN+rVV10 is typically 20 to 30% too narrow, by our tests."], "caution": "Some of these results are doubtful; see the notes after them.", "structure": {"cell": {"a": 7.03, "b": 7.503, "c": 10.121, "alpha": 75.05, "beta": 72, "gamma": 88.06}, "sites": [["Y", "2i", 0.1866, 0.2838, 0.4867], ["H", "2i", 0.2239, 0.4136, 0.1503], ["H", "2i", 0.1907, 0.8002, 0.0879], ["H", "2i", 0.337, 0.3908, 0.8992], ["H", "2i", 0.279, 0.6618, 0.3275], ["H", "2i", 0.439, 0.8048, 0.8514], ["H", "2i", 0.4937, 0.587, 0.3288], ["C", "2i", 0.0646, 0.4895, 0.8577], ["C", "2i", 0.1284, 0.4646, 0.7098], ["C", "2i", 0.1258, 0.4498, 0.0847], ["C", "2i", 0.1897, 0.4386, 0.9434], ["C", "2i", 0.2133, 0.9885, 0.2761], ["C", "2i", 0.327, 0.8864, 0.0491], ["C", "2i", 0.3607, 0.9969, 0.1323], ["C", "2i", 0.4186, 0.9287, 0.5568], ["C", "2i", 0.4656, 0.8888, 0.9171], ["O", "2i", 0.0343, 0.5334, 0.6213], ["O", "2i", 0.1152, 0.8358, 0.3443], ["O", "2i", 0.1974, 0.1278, 0.324], ["O", "2i", 0.2497, 0.9877, 0.6052], ["O", "2i", 0.2702, 0.3593, 0.6752], ["O", "2i", 0.3591, 0.5519, 0.3312], ["O", "2i", 0.4711, 0.7659, 0.5908]], "relaxed_in": "r²SCAN+rVV10", "starting_structure": "a measured one from the Crystallography Open Database"}, "values": {"electron_mass_mₑ": 3.7, "electron_masses_by_direction_mₑ": {"at 27° from the normal to the bc plane": 2.5, "at 12° from [101]": 3.5, "at 17° from the normal to the ac plane": 7.4}, "electron_density_of_states_mass_mₑ": 3.1, "effective_density_of_conduction_states_at_300_K_per_cm3": 1.4e+20, "conduction_bottom_at": "zone-boundary point k = (0.5, −0.5, 0)", "distance_to_the_next_conduction_band_eV": 0.21, "hole_mass_mₑ": 37, "hole_masses_by_direction_mₑ": {"at 4° from [1−10]": 21, "at 6° from [11−1]": 36, "at 6° from [111]": "over 50"}, "hole_density_of_states_mass_mₑ": 15, "effective_density_of_valence_states_at_300_K_per_cm3": 1.5e+21, "valence_top_at": "zone-boundary point k = (0, 0.5, 0.5)", "distance_to_the_next_valence_band_eV": 0.28}, "ground_state": {"method": "r²SCAN+rVV10", "program": "dft", "energy_above_hull_meV_per_atom": 135, "magnetic_order": "none"}, "notes_on_the_results": {"notes": ["Holes, whose edge lies at the zone-boundary point k = (0, 0.5, 0.5): 20.6 mₑ at 4° from [1−10], 35.7 at 6° from [11−1] and 180 at 6° from [111], with a harmonic mean of 36.5. Their density-of-states mass, with all bands and valleys, is 15.5 mₑ. At the edge's own wavevector, the next band lies 0.46 eV lower. Among the states within 0.1 eV of the edge, that vertical distance falls to about 0.28 eV.", "HSE06 puts the valence top at zone-boundary point k = (0.5, −0.5, 0), so the holes' masses may differ from these."], "on_the_method": {"known_error": "We have no test on bands as narrow as its electrons' and holes', whose masses depend strongly on the functional, and whose real carriers often hop as small polarons."}}, "run_times": {"this_property": ["r²SCAN+rVV10 single point with band energies, 4 runs (46 atoms, 24 k-points): from 20 s (bands at 61 k-points) to 41 s (bands at 320 k-points) on 16 vCPUs (AMD EPYC), summing to 2.1 min.", "BoltzTraP2, band interpolation and Boltzmann transport (46 atoms, 6 bands, 314 irreducible k-points): 4 s on 4 vCPUs (AMD EPYC).", "Together these used 35 vCPU-minutes."]}}